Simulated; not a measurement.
{"formula": "Tl2MnF4", "space_group": "I4/mmm", "property": "Bader charges", "method": {"name": "r²SCAN+U (U = 1.7 eV on Mn), with Bader's analysis of the density", "program": "our DFT code", "known_error": "In our tests on over 100 crystals, our DFT code's and VASP's mean charges of an element differed by 0.01 e in the median, and by about 0.3 e at most, in perchlorates, where our DFT code's match a calculation with all the electrons."}, "notes": ["A Bader charge is not an oxidation state: in a salt it's usually smaller, and in an alloy it also counts how the atoms share the space.", "Our own script averages the atoms' charges, and gives any maximum of the density on a bond between two like atoms of a non-metal or metalloid to those atoms.", "The values leave out spin–orbit coupling.", "The remaining notes are on the crystal's structure and ground state.", "In our tests on five chlorides and bromides, the gap in r²SCAN with a U was up to 1.5 eV too narrow. We have tested no fluoride, whose gap may be several eV too narrow.", "With spin–orbit coupling a gap in r²SCAN+U is usually too narrow, so it needn't be nearer the real one than the gap without.", "r²SCAN+U can choose the wrong magnetic order, or give one to a crystal that really has none."], "structure": {"cell": {"a": 4.211, "c": 13.863}, "sites": [["Tl", "4e", 0, 0, 0.35], ["Mn", "2a", 0, 0, 0], ["F", "4c", 0, 0.5, 0], ["F", "4e", 0, 0, 0.1521]], "relaxed_in": "r²SCAN+U (U = 1.7 eV on Mn)", "starting_structure": "a guess, made by putting other elements into another crystal's structure, and relaxing or resizing it with learned potentials"}, "values": {"mean_charges_e": {"Tl": 0.86, "Mn": 1.64, "F": -0.84}, "mean_basin_volumes_Å3": {"Tl": 28.3, "Mn": 9.4, "F": 14.2}}, "ground_state": {"method": "r²SCAN+U", "program": "our DFT code", "energy_above_hull_meV_per_atom": 18, "magnetic_order": "antiferromagnetic"}, "run_times": {"this_property": ["Our DFT code, r²SCAN+U single point with Bader charges (14 atoms, 200 k-points, spin-polarised): 11 s on 16 vCPUs (AMD EPYC)."]}}